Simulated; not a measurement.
{"formula": "Ba2LaBiO6", "space_group": "C2/m", "property": "point defect", "of": {"defect": "interstitial H"}, "method": {"name": "r²SCAN supercell at one k-point, searched from several starting structures in PBEsol, corrected for its size, and set against HSE06's band edges", "program": "VASP 6.6.1, with our DFT code for the band edges and the permittivity, and pydefect 0.10.1 for the correction", "known_error": "This sort of defect wasn't checked systematically, but donors' levels deeper than 0.1 eV were 0.4 eV from measured ones on average, and anion vacancies' 0.6 eV; formation energies were 0.5 eV off for Schottky and Frenkel pairs, nearly all in halides, and a like calculation of neutral oxygen vacancies was 0.8 eV off."}, "notes": ["Charges from +1 to −1 were calculated, in a supercell of 60 atoms whose images lie 10.7 Å apart. There, at one mean-value k-point, away from Γ, VASP relaxed twelve defect structures with PBEsol, and then, with r²SCAN, the best at each charge that the defect held. A relaxation stops, often at its first step in the second functional, once it is predicted to gain under 4 meV more in the first or 8 meV in the second, and that gain is counted. One that runs out of steps may have up to 50 meV left. The size correction (after Kumagai and Oba) uses a static permittivity of 19 to 29 by axis.", "Only its likeliest places were calculated, so a lower one may have been missed. Only the nearest neighbours are listed, so longer bonds may be left out. In such a compound of Bi, HSE06's gap may be too wide as well as too narrow, and the levels' depths err with it. The edges' error also passes into the formation energies of charged states, and of those with a shallow or localised carrier.", "The remaining notes are on the crystal's structure and ground state.", "The gap in r²SCAN is typically 20 to 30% too narrow, by our tests."], "caution": "Some of these results are doubtful; see the notes after them.", "values": {"host_band_gap_eV": 3.5, "stable_charges": [1, -1], "further_charges_may_be_stable": true, "transition_levels": [{"charges": "+1/-1", "above_valence_band_eV": 2.85, "below_conduction_band_eV": 0.65}], "formation_energy_with_fermi_level_at_valence_band_top_eV": {"+1": -1.49, "-1": 4.21}, "formation_energy_with_fermi_level_in_mid_gap_eV": 0.26, "growth_for_these_energies": {"favours_the_defect": "most", "chemical_potentials_from_elements_at_0_K_eV": {"H": -1.16}, "in_equilibrium_with": ["solid La₂O₃ from the Materials Project", "solid Ba₂Bi₂O₅ from the Materials Project", "solid Ba(OH)₂ from the Materials Project"]}}, "structure": {"cell": {"a": 10.715, "b": 6.205, "c": 6.27, "beta": 125.11}, "sites": [["Ba", "4i", 0.2475, 0, 0.739], ["La", "2a", 0, 0, 0], ["Bi", "2d", 0, 0.5, 0.5], ["O", "4i", 0.266, 0, 0.1887], ["O", "8j", 0.043, 0.2613, 0.3099]], "relaxed_in": "r²SCAN", "starting_structure": "a calculated one from the Materials Project"}, "ground_state": {"method": "r²SCAN", "program": "our DFT code", "energy_above_hull_meV_per_atom": 0, "magnetic_order": "none"}, "notes_on_the_results": {"notes": ["Aligned by the mean electrostatic potential, HSE06's valence-band top lies 0.64 eV below r²SCAN's, and its conduction-band bottom 0.26 eV above r²SCAN's, whose gap is 2.59 eV with the supercell's settings. These values leave out spin–orbit coupling, which narrows the ground state's gap by 0.03 eV. Unless it is said below, a deep level stays put while those edges move, so its depth changes by that edge's shift.", "The level (+1/−1) is where those two charges cross, but the charge 0 may be stable between them, since the search for a trapped electron found only one that has at most a quarter of its orbital on any one atom, and whose depth this method can't give. Such a carrier can still be a small polaron that one atom shares with its neighbours. By r²SCAN or r²SCAN+rVV10, with the self-interaction taken out, most that we examined had over two thirds of their orbital on seven atoms. The charge of −1 may not be stable at all, since the state at a charge of 0 may lie lower.", "At a charge of +1, it has 1 O at 1.01 Å. At a charge of −1, it has 1 O at 1.02 Å, and one O atom has moved 0.8 Å towards it.", "From H₂ gas at 1000 K and 1 bar, whatever else that would form, H⁺ costs −1.94 eV with the Fermi level at the valence-band top.", "In r²SCAN the lowest state at a charge of −1 came from the proton's own structure, and lies 0.20 eV below the best from the other starting structures. From +1 to that state the H stays bonded to O, and one Bi–O bond lengthens from 2.28 to 2.58 Å.", "These further numbers aren't settled. A state at a charge of 0 isn't counted, since a carrier might trap itself more deeply. If it is counted, then by r²SCAN's own states, at +1, 0 and −1, the metastable (+1/0) lies 0.52 eV below the conduction-band bottom. At a charge of 0 the search for a trapped electron found one that is bound by 0.79 eV, but only 23% of it lies on its leading atom. The distortion that traps the electron costs 0.99 eV, so that its light would peak at 1.72 eV.", "H is bonded at −1 as it is at +1, so it isn't a hydride there, and the two electrons are on the host.", "H₂ and O₂ are taken as no richer than at 1000 K and 1 bar, and all else is at 0 K. Steam and hydrogen's other gaseous compounds are counted only as solids at 0 K, so in a crystal that hydrogen reduces easily the true formation energy is higher. With the Fermi level less than 1.49 eV above the valence-band top its energy is below zero, so it would form until it had pushed the Fermi level back."]}, "run_times": {"this_property": ["Our DFT code, r²SCAN single point (10 atoms, 60 k-points): 8 s on 4 vCPUs (AMD EPYC).", "Our DFT code, HSE06 single point with band energies (10 atoms, 60 k-points, bands at 6 k-points): 86 s on 16 vCPUs (AMD EPYC).", "Our DFT code, r²SCAN single point with band energies (10 atoms, 5×5×5 k-mesh, bands at 4 k-points): 12 s on 4 vCPUs (AMD EPYC).", "Our DFT code, r²SCAN DFPT Γ-point phonons, permittivity and Born charges with their ground state (10 atoms, 96 k-points, further k-points of its own for the field's response): 30 s on 16 vCPUs (AMD EPYC).", "pydefect, finite-size charge corrections, 21 runs: 2 to 3 s each on 4 vCPUs (Intel Xeon), summing to 46 s.", "Its runs, timed or not, include those on the perfect crystal, and any on an element, but not those behind its hull of competing phases."]}}